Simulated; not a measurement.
{"material": "amorphous B₀.₇Ba₀.₃O₁.₃₅ on GaN", "family": "amorphous insulators on GaN and silicon carbide", "design": {"channel": "GaN", "host": "B", "guest": "Ba", "share": 0.3, "nitrogen": 0}, "what": "one periodic stack of amorphous B₀.₇Ba₀.₃O₁.₃₅ and GaN(0001), with two interfaces", "formula": "Ba16Ga120B36H18N120O79", "method": "Quenched from the melt with the learned potential PET-MAD, and partly relaxed in r²SCAN with the channel's inner planes held. The barriers use this stack's line-up, HSE06 edges for the channel, and dielectric-dependent PBE0 edges for the vibrating glass. The channel is two mirrored halves, whose backs are capped with hydrogen and face each other across a gap.", "check_against_measurements": {"summary": "Barriers for holes were compared with 18 photoemission values from three groups, mostly of simple oxides on GaN. A change of insulator within one group's values was 0.63 eV off, against 1.03 eV for predicting no change, but among the metal oxides alone it was hardly better than predicting no change. Barriers for electrons failed the same check (1.6 eV off, no better than no change), and oxynitrides, the interface's own dipole and the other properties are unchecked.", "properties": {"barrier for holes": {"bar": "missed, with an error in a change of 0.63 eV, where 0.5 was allowed and predicting no change gives 1.03", "least_change_taken_as_resolved": "0.65 eV"}}, "failed": {"barrier for electrons": "an error in a change of 1.63 eV, against a bar of 0.50 and 1.60 for predicting no change"}}, "known_limit": "Against 12 measured cases on GaN and SiC, ten of this method's conduction edges were within about 0.8 eV, as often high as low. MgO's was about 3 eV too low, and that of an oxide of Al and Ti 1.5 eV too high. So a change in the barrier for electrons between insulators was no better than predicting none.", "caveats": ["By our own rule, a cell is partly crystallised if its cations' strongest Bragg peak is over half a perfect crystal's. Glassy ones have 0.15 to 0.4 of it, and some lie between.", "The hybrid's gaps of these glasses can miss those of real films by about 2 eV either way. Silica's is 9.9 eV against a measured 8.9 (Afanas'ev and Stesmans, 2000), and MgO's barriers on GaN are 2.3 eV for holes and 0.1 for electrons, against a measured 1.2 and 2.8 (Supardan and colleagues, 2019)."], "quench_ps": 13.8, "partly_crystallised": false, "strongest_bragg_peak_of_the_cations": 0.159, "barriers_ev": {"electrons": 2.526, "holes": 1.988}, "r2scan_gap_at_one_k_point_ev": 1.766, "largest_force_left_ev_angstrom": 0.183, "structure_from_learned_potential": {"lattice_angstrom": [[9.567, 5.524, 0.0], [-9.567, 5.524, 0.0], [0.0, 0.0, 51.624]], "sites_fractional": [["Ga", 0.0009, 0.501, 0.5438], ["Ga", 0.1677, 0.8347, 0.5425], ["Ga", 0.994, 0.9997, 0.5443], ["Ga", 0.1675, 0.336, 0.5431], ["Ga", 0.3352, 0.6694, 0.5426], ["Ga", 0.3283, 0.1591, 0.5448], ["Ga", 0.5018, 0.4997, 0.5439], ["Ga", 0.6709, 0.8352, 0.5427], ["Ga", 0.5038, 0.0042, 0.5426], ["Ga", 0.6653, 0.3343, 0.5439], ["Ga", 0.8341, 0.6677, 0.544], ["Ga", 0.8288, 0.1671, 0.543], ["N", 0.1669, 0.6679, 0.5307], ["N", 0.3353, 0.999, 0.5306], ["N", 0.1636, 0.1661, 0.5325], ["N", 0.337, 0.5015, 0.531], ["N", 0.5023, 0.8342, 0.5315], ["N", 0.4936, 0.3282, 0.5318], ["N", 0.6679, 0.6671, 0.5308], ["N", 0.8324, 0.0033, 0.5302], ["N", 0.6667, 0.1722, 0.5301], ["N", 0.8359, 0.5014, 0.5313], ["N", 0.9985, 0.8348, 0.5317], ["N", 0.9982, 0.3328, 0.5313], ["Ga", 0.1664, 0.6667, 0.4931], ["Ga", 0.3339, 0.0003, 0.4931], ["Ga", 0.1663, 0.1664, 0.4939], ["Ga", 0.3345, 0.5001, 0.4932], ["Ga", 0.5004, 0.8334, 0.4933], ["Ga", 0.4989, 0.3322, 0.4938], ["Ga", 0.6669, 0.6665, 0.4932], ["Ga", 0.8335, 0.0006, 0.4929], ["Ga", 0.6669, 0.168, 0.4929], ["Ga", 0.8339, 0.5001, 0.4935], ["Ga", 0.9991, 0.8333, 0.4935], ["Ga", 0.9994, 0.3332, 0.4934], ["N", 0.0, 0.5, 0.4808], ["N", 0.1667, 0.8333, 0.4808], ["N", 0.0, 0.0, 0.4808], ["N", 0.1667, 0.3333, 0.4808], ["N", 0.3333, 0.6667, 0.4808], ["N", 0.3333, 0.1667, 0.4808], ["N", 0.5, 0.5, 0.4808], ["N", 0.6667, 0.8333, 0.4808], ["N", 0.5, 0.0, 0.4808], ["N", 0.6667, 0.3333, 0.4808], ["N", 0.8333, 0.6667, 0.4808], ["N", 0.8333, 0.1667, 0.4808], ["Ga", 0.0, 0.5, 0.4429], ["Ga", 0.1667, 0.8333, 0.4429], ["Ga", 0.0, 0.0, 0.4429], ["Ga", 0.1667, 0.3333, 0.4429], ["Ga", 0.3333, 0.6667, 0.4429], ["Ga", 0.3333, 0.1667, 0.4429], ["Ga", 0.5, 0.5, 0.4429], ["Ga", 0.6667, 0.8333, 0.4429], ["Ga", 0.5, 0.0, 0.4429], ["Ga", 0.6667, 0.3333, 0.4429], ["Ga", 0.8333, 0.6667, 0.4429], ["Ga", 0.8333, 0.1667, 0.4429], ["N", 0.1667, 0.6667, 0.4305], ["N", 0.3333, 1.0, 0.4305], ["N", 0.1667, 0.1667, 0.4305], ["N", 0.3333, 0.5, 0.4305], ["N", 0.5, 0.8333, 0.4305], ["N", 0.5, 0.3333, 0.4305], ["N", 0.6667, 0.6667, 0.4305], ["N", 0.8333, 1.0, 0.4305], ["N", 0.6667, 0.1667, 0.4305], ["N", 0.8333, 0.5, 0.4305], ["N", 0.0, 0.8333, 0.4305], ["N", 1.0, 0.3333, 0.4305], ["Ga", 0.1667, 0.6667, 0.3926], ["Ga", 0.3333, 1.0, 0.3926], ["Ga", 0.1667, 0.1667, 0.3926], ["Ga", 0.3333, 0.5, 0.3926], ["Ga", 0.5, 0.8333, 0.3926], ["Ga", 0.5, 0.3333, 0.3926], ["Ga", 0.6667, 0.6667, 0.3926], ["Ga", 0.8333, 1.0, 0.3926], ["Ga", 0.6667, 0.1667, 0.3926], ["Ga", 0.8333, 0.5, 0.3926], ["Ga", 0.0, 0.8333, 0.3926], ["Ga", 1.0, 0.3333, 0.3926], ["N", 0.0, 0.5, 0.3802], ["N", 0.1667, 0.8333, 0.3802], ["N", 0.0, 0.0, 0.3802], ["N", 0.1667, 0.3333, 0.3802], ["N", 0.3333, 0.6667, 0.3802], ["N", 0.3333, 0.1667, 0.3802], ["N", 0.5, 0.5, 0.3802], ["N", 0.6667, 0.8333, 0.3802], ["N", 0.5, 0.0, 0.3802], ["N", 0.6667, 0.3333, 0.3802], ["N", 0.8333, 0.6667, 0.3802], ["N", 0.8333, 0.1667, 0.3802], ["Ga", 0.0, 0.5, 0.3423], ["Ga", 0.1667, 0.8333, 0.3423], ["Ga", 0.0, 0.0, 0.3423], ["Ga", 0.1667, 0.3333, 0.3423], ["Ga", 0.3333, 0.6667, 0.3423], ["Ga", 0.3333, 0.1667, 0.3423], ["Ga", 0.5, 0.5, 0.3423], ["Ga", 0.6667, 0.8333, 0.3423], ["Ga", 0.5, 0.0, 0.3423], ["Ga", 0.6667, 0.3333, 0.3423], ["Ga", 0.8333, 0.6667, 0.3423], ["Ga", 0.8333, 0.1667, 0.3423], ["N", 0.1667, 0.6667, 0.3299], ["N", 0.3333, 1.0, 0.3299], ["N", 0.1667, 0.1667, 0.3299], ["N", 0.3333, 0.5, 0.3299], ["N", 0.5, 0.8333, 0.3299], ["N", 0.5, 0.3333, 0.3299], ["N", 0.6667, 0.6667, 0.3299], ["N", 0.8333, 1.0, 0.3299], ["N", 0.6667, 0.1667, 0.3299], ["N", 0.8333, 0.5, 0.3299], ["N", 0.0, 0.8333, 0.3299], ["N", 1.0, 0.3333, 0.3299], ["H", 0.3333, 1.0, 0.3101], ["H", 0.1667, 0.1667, 0.3101], ["H", 0.3333, 0.5, 0.3101], ["H", 0.5, 0.8333, 0.3101], ["H", 0.6667, 0.6667, 0.3101], ["H", 0.6667, 0.1667, 0.3101], ["H", 0.8333, 0.5, 0.3101], ["H", 0.0, 0.8333, 0.3101], ["H", 1.0, 0.3333, 0.3101], ["Ga", 0.9972, 0.4956, 0.0002], ["Ga", 0.1611, 0.8329, 0.9993], ["Ga", 0.003, 0.9979, 0.0007], ["Ga", 0.1657, 0.3328, 0.9997], ["Ga", 0.332, 0.6647, 0.0011], ["Ga", 0.338, 0.1693, 0.9995], ["Ga", 0.5047, 0.503, 0.9997], ["Ga", 0.6647, 0.8372, 0.0005], ["Ga", 0.4978, 0.998, 0.001], ["Ga", 0.6626, 0.3305, 0.9996], ["Ga", 0.8288, 0.6657, 0.9997], ["Ga", 0.8354, 0.1676, 0.9998], ["N", 0.1643, 0.6663, 0.0113], ["N", 0.3303, 0.9981, 0.0119], ["N", 0.1696, 0.1676, 0.0117], ["N", 0.3347, 0.4986, 0.0116], ["N", 0.4967, 0.8309, 0.0134], ["N", 0.5004, 0.3359, 0.0132], ["N", 0.6669, 0.6723, 0.0126], ["N", 0.8357, 0.0011, 0.0119], ["N", 0.667, 0.1652, 0.012], ["N", 0.8309, 0.4984, 0.0115], ["N", 0.9951, 0.8283, 0.0132], ["N", 0.9999, 0.3326, 0.0139], ["Ga", 0.1661, 0.6668, 0.0499], ["Ga", 0.3327, 0.9998, 0.05], ["Ga", 0.1675, 0.1673, 0.0499], ["Ga", 0.3337, 0.4993, 0.0499], ["Ga", 0.4998, 0.833, 0.0507], ["Ga", 0.5001, 0.3337, 0.0503], ["Ga", 0.6669, 0.6675, 0.0502], ["Ga", 0.8339, 0.0005, 0.05], ["Ga", 0.6674, 0.167, 0.05], ["Ga", 0.8329, 0.4997, 0.0498], ["Ga", 0.9991, 0.8323, 0.0504], ["Ga", 0.0001, 0.3331, 0.0507], ["N", 0.0, 0.5, 0.0627], ["N", 0.1667, 0.8333, 0.0627], ["N", 0.0, 0.0, 0.0627], ["N", 0.1667, 0.3333, 0.0627], ["N", 0.3333, 0.6667, 0.0627], ["N", 0.3333, 0.1667, 0.0627], ["N", 0.5, 0.5, 0.0627], ["N", 0.6667, 0.8333, 0.0627], ["N", 0.5, 0.0, 0.0627], ["N", 0.6667, 0.3333, 0.0627], ["N", 0.8333, 0.6667, 0.0627], ["N", 0.8333, 0.1667, 0.0627], ["Ga", 0.0, 0.5, 0.1006], ["Ga", 0.1667, 0.8333, 0.1006], ["Ga", 0.0, 0.0, 0.1006], ["Ga", 0.1667, 0.3333, 0.1006], ["Ga", 0.3333, 0.6667, 0.1006], ["Ga", 0.3333, 0.1667, 0.1006], ["Ga", 0.5, 0.5, 0.1006], ["Ga", 0.6667, 0.8333, 0.1006], ["Ga", 0.5, 0.0, 0.1006], ["Ga", 0.6667, 0.3333, 0.1006], ["Ga", 0.8333, 0.6667, 0.1006], ["Ga", 0.8333, 0.1667, 0.1006], ["N", 0.1667, 0.6667, 0.113], ["N", 0.3333, 1.0, 0.113], ["N", 0.1667, 0.1667, 0.113], ["N", 0.3333, 0.5, 0.113], ["N", 0.5, 0.8333, 0.113], ["N", 0.5, 0.3333, 0.113], ["N", 0.6667, 0.6667, 0.113], ["N", 0.8333, 1.0, 0.113], ["N", 0.6667, 0.1667, 0.113], ["N", 0.8333, 0.5, 0.113], ["N", 0.0, 0.8333, 0.113], ["N", 1.0, 0.3333, 0.113], ["Ga", 0.1667, 0.6667, 0.1509], ["Ga", 0.3333, 1.0, 0.1509], ["Ga", 0.1667, 0.1667, 0.1509], ["Ga", 0.3333, 0.5, 0.1509], ["Ga", 0.5, 0.8333, 0.1509], ["Ga", 0.5, 0.3333, 0.1509], ["Ga", 0.6667, 0.6667, 0.1509], ["Ga", 0.8333, 1.0, 0.1509], ["Ga", 0.6667, 0.1667, 0.1509], ["Ga", 0.8333, 0.5, 0.1509], ["Ga", 0.0, 0.8333, 0.1509], ["Ga", 1.0, 0.3333, 0.1509], ["N", 0.0, 0.5, 0.1633], ["N", 0.1667, 0.8333, 0.1633], ["N", 0.0, 0.0, 0.1633], ["N", 0.1667, 0.3333, 0.1633], ["N", 0.3333, 0.6667, 0.1633], ["N", 0.3333, 0.1667, 0.1633], ["N", 0.5, 0.5, 0.1633], ["N", 0.6667, 0.8333, 0.1633], ["N", 0.5, 0.0, 0.1633], ["N", 0.6667, 0.3333, 0.1633], ["N", 0.8333, 0.6667, 0.1633], ["N", 0.8333, 0.1667, 0.1633], ["Ga", 0.0, 0.5, 0.2012], ["Ga", 0.1667, 0.8333, 0.2012], ["Ga", 0.0, 0.0, 0.2012], ["Ga", 0.1667, 0.3333, 0.2012], ["Ga", 0.3333, 0.6667, 0.2012], ["Ga", 0.3333, 0.1667, 0.2012], ["Ga", 0.5, 0.5, 0.2012], ["Ga", 0.6667, 0.8333, 0.2012], ["Ga", 0.5, 0.0, 0.2012], ["Ga", 0.6667, 0.3333, 0.2012], ["Ga", 0.8333, 0.6667, 0.2012], ["Ga", 0.8333, 0.1667, 0.2012], ["N", 0.1667, 0.6667, 0.2136], ["N", 0.3333, 1.0, 0.2136], ["N", 0.1667, 0.1667, 0.2136], ["N", 0.3333, 0.5, 0.2136], ["N", 0.5, 0.8333, 0.2136], ["N", 0.5, 0.3333, 0.2136], ["N", 0.6667, 0.6667, 0.2136], ["N", 0.8333, 1.0, 0.2136], ["N", 0.6667, 0.1667, 0.2136], ["N", 0.8333, 0.5, 0.2136], ["N", 0.0, 0.8333, 0.2136], ["N", 1.0, 0.3333, 0.2136], ["H", 0.3333, 1.0, 0.2334], ["H", 0.1667, 0.1667, 0.2334], ["H", 0.3333, 0.5, 0.2334], ["H", 0.5, 0.8333, 0.2334], ["H", 0.6667, 0.6667, 0.2334], ["H", 0.6667, 0.1667, 0.2334], ["H", 0.8333, 0.5, 0.2334], ["H", 0.0, 0.8333, 0.2334], ["H", 1.0, 0.3333, 0.2334], ["O", 0.3613, 0.336, 0.6603], ["B", 0.0528, 0.3037, 0.8987], ["Ba", 0.0005, 0.6686, 0.6177], ["O", 0.321, 0.5572, 0.7625], ["O", 0.8803, 0.1996, 0.9642], ["Ba", 0.5763, 0.5866, 0.8512], ["O", 0.0524, 0.5147, 0.5797], ["B", 0.9427, 0.7195, 0.8586], ["O", 0.1621, 0.1257, 0.6399], ["O", 0.0213, 0.9804, 0.9657], ["O", 0.299, 0.858, 0.8325], ["O", 0.4961, 0.295, 0.9273], ["O", 0.2254, 0.7218, 0.6723], ["O", 0.7057, 0.734, 0.7729], ["O", 0.0557, 0.9001, 0.9259], ["O", 0.0977, 0.8948, 0.7821], ["Ba", 0.5949, 0.1478, 0.6619], ["B", 0.0006, 0.3314, 0.9634], ["O", 0.3917, 0.5845, 0.7024], ["B", 0.6619, 0.0759, 0.5888], ["O", 0.6695, 0.3783, 0.5786], ["B", 0.2752, 0.1904, 0.6634], ["B", 0.2779, 0.3976, 0.6589], ["O", 0.6589, 0.0525, 0.6158], ["Ba", 0.8727, 0.2258, 0.742], ["O", 0.8801, 0.7597, 0.8435], ["O", 0.3047, 0.6358, 0.5785], ["B", 0.9762, 0.4442, 0.6717], ["O", 0.2501, 0.2128, 0.8009], ["B", 0.2339, 0.0571, 0.6354], ["O", 0.3332, 0.1009, 0.655], ["O", 0.2844, 0.1061, 0.5791], ["O", 0.6171, 0.0593, 0.7717], ["O", 0.5642, 0.9112, 0.9268], ["B", 0.6832, 0.5289, 0.6518], ["B", 0.565, 0.9519, 0.7164], ["O", 0.8042, 0.6279, 0.58], ["O", 0.4612, 0.1618, 0.7076], ["B", 0.3604, 0.4734, 0.7556], ["O", 0.7999, 0.0844, 0.6522], ["O", 0.8183, 0.9615, 0.6168], ["O", 0.9712, 0.4412, 0.6961], ["B", 0.7338, 0.9332, 0.8555], ["O", 0.2078, 0.0076, 0.8514], ["O", 0.7274, 0.9269, 0.8311], ["O", 0.6565, 0.8741, 0.965], ["B", 0.1661, 0.8336, 0.7777], ["O", 0.4031, 0.3899, 0.7497], ["O", 0.0252, 0.5472, 0.8115], ["B", 0.5222, 0.6566, 0.7039], ["O", 0.1955, 0.1499, 0.6872], ["O", 0.7995, 0.6464, 0.9638], ["Ba", 0.4556, 0.7833, 0.7989], ["O", 0.1582, 0.3378, 0.6755], ["B", 0.0707, 0.9047, 0.9521], ["O", 0.6967, 0.8495, 0.5785], ["B", 0.3476, 0.7757, 0.6635], ["O", 0.6703, 0.5386, 0.9263], ["O", 0.1296, 0.3424, 0.9649], ["B", 0.2866, 0.6621, 0.9435], ["O", 0.1256, 0.8297, 0.9641], ["B", 0.0779, 0.8219, 0.6875], ["Ba", 0.8536, 0.9233, 0.6792], ["B", 0.5015, 0.2664, 0.9537], ["O", 0.5526, 0.5133, 0.5791], ["O", 0.3459, 0.6682, 0.9649], ["O", 0.3727, 0.1841, 0.9645], ["B", 0.57, 0.2417, 0.7199], ["Ba", 0.2202, 0.097, 0.7383], ["O", 0.6294, 0.316, 0.9647], ["B", 0.2562, 0.9343, 0.8421], ["O", 0.0278, 0.4018, 0.8963], ["O", 0.7431, 0.9309, 0.8798], ["O", 0.5435, 0.5214, 0.9647], ["O", 0.4028, 0.6343, 0.8369], ["B", 0.133, 0.2312, 0.6929], ["O", 0.695, 0.645, 0.6452], ["B", 0.3748, 0.3024, 0.8054], ["Ba", 0.2025, 0.6423, 0.7231], ["Ba", 0.8644, 0.9888, 0.9281], ["O", 0.1185, 0.8423, 0.7108], ["O", 0.7937, 0.1509, 0.5784], ["O", 0.4239, 0.9895, 0.9], ["Ba", 0.5012, 0.669, 0.6156], ["O", 0.2874, 0.4833, 0.64], ["Ba", 0.9702, 0.6125, 0.9264], ["B", 0.5316, 0.1025, 0.7697], ["O", 0.5036, 0.9767, 0.9657], ["B", 0.1776, 0.5136, 0.5795], ["O", 0.8863, 0.973, 0.757], ["O", 0.214, 0.9611, 0.617], ["B", 0.6737, 0.5038, 0.5804], ["O", 0.6804, 0.0446, 0.7068], ["O", 0.1735, 0.386, 0.5781], ["O", 0.6539, 0.7282, 0.7056], ["B", 0.4889, 0.95, 0.9136], ["O", 0.9989, 0.6745, 0.8741], ["O", 0.4502, 0.8624, 0.7255], ["B", 0.7562, 0.0306, 0.6287], ["O", 0.9241, 0.4904, 0.7665], ["O", 0.9892, 0.4523, 0.9647], ["B", 0.0107, 0.2863, 0.8127], ["B", 0.5578, 0.4223, 0.9138], ["O", 0.0493, 0.1925, 0.7135], ["O", 0.6831, 0.3224, 0.7314], ["B", 0.7944, 0.8525, 0.764], ["B", 0.2248, 0.9778, 0.5899], ["O", 0.2356, 0.7771, 0.7711], ["Ba", 0.1724, 0.574, 0.8543], ["O", 0.2372, 0.6648, 0.922], ["O", 0.5114, 0.4247, 0.8904], ["O", 0.0157, 0.8063, 0.6661], ["Ba", 0.0435, 0.2675, 0.6209], ["O", 0.9726, 0.2499, 0.7896], ["O", 0.047, 0.3015, 0.8361], ["O", 0.1656, 0.8497, 0.578], ["O", 0.5359, 0.0217, 0.5775], ["O", 0.0748, 0.2023, 0.9015], ["B", 0.9797, 0.5189, 0.7888], ["B", 0.8231, 0.933, 0.59], ["Ba", 0.2707, 0.1187, 0.9015], ["Ba", 0.6628, 0.474, 0.7678], ["O", 0.4504, 0.1516, 0.7682], ["O", 0.6835, 0.4182, 0.6567], ["O", 0.5005, 0.3956, 0.8101], ["O", 0.9525, 0.9882, 0.5795], ["B", 0.6684, 0.5666, 0.9529], ["B", 0.5718, 0.9184, 0.9551], ["O", 0.9723, 0.4437, 0.6471], ["Ba", 0.0056, 0.0099, 0.816], ["O", 0.4699, 0.8375, 0.6543]]}, "structure_after_r2scan": {"lattice_angstrom": [[9.567, 5.524, 0.0], [-9.567, 5.524, 0.0], [0.0, 0.0, 51.624]], "sites_fractional": [["Ga", 0.0019, 0.5018, 0.5441], ["Ga", 0.1687, 0.8363, 0.5435], ["Ga", 0.993, 0.9986, 0.5444], ["Ga", 0.1683, 0.3359, 0.5435], ["Ga", 0.3364, 0.67, 0.543], ["Ga", 0.3294, 0.1605, 0.5448], ["Ga", 0.5023, 0.4992, 0.5434], ["Ga", 0.6705, 0.8342, 0.5432], ["Ga", 0.5057, 0.005, 0.5435], ["Ga", 0.6663, 0.334, 0.5438], ["Ga", 0.8343, 0.6673, 0.5438], ["Ga", 0.8307, 0.1678, 0.5426], ["N", 0.1681, 0.6696, 0.5312], ["N", 0.3368, 0.9997, 0.5311], ["N", 0.1635, 0.1659, 0.5326], ["N", 0.3372, 0.5015, 0.5311], ["N", 0.5029, 0.835, 0.5318], ["N", 0.4949, 0.3282, 0.5316], ["N", 0.6683, 0.6673, 0.5307], ["N", 0.832, 0.0025, 0.5302], ["N", 0.6678, 0.1721, 0.5302], ["N", 0.8369, 0.5013, 0.5313], ["N", 0.9994, 0.8348, 0.5318], ["N", 0.0001, 0.3343, 0.5314], ["Ga", 0.1665, 0.6671, 0.4934], ["Ga", 0.3342, 0.0002, 0.4934], ["Ga", 0.1662, 0.1665, 0.4939], ["Ga", 0.3344, 0.5002, 0.4933], ["Ga", 0.5005, 0.8337, 0.4935], ["Ga", 0.499, 0.3321, 0.4937], ["Ga", 0.667, 0.6668, 0.4932], ["Ga", 0.8333, 0.0004, 0.493], ["Ga", 0.6668, 0.1678, 0.4929], ["Ga", 0.8342, 0.5001, 0.4935], ["Ga", 0.9995, 0.8333, 0.4936], ["Ga", 0.9998, 0.3335, 0.4934], ["N", 0.0, 0.5, 0.4808], ["N", 0.1667, 0.8333, 0.4808], ["N", 0.0, 0.0, 0.4808], ["N", 0.1667, 0.3333, 0.4808], ["N", 0.3333, 0.6667, 0.4808], ["N", 0.3333, 0.1667, 0.4808], ["N", 0.5, 0.5, 0.4808], ["N", 0.6667, 0.8333, 0.4808], ["N", 0.5, 0.0, 0.4808], ["N", 0.6667, 0.3333, 0.4808], ["N", 0.8333, 0.6667, 0.4808], ["N", 0.8333, 0.1667, 0.4808], ["Ga", 0.0, 0.5, 0.4429], ["Ga", 0.1667, 0.8333, 0.4429], ["Ga", 0.0, 0.0, 0.4429], ["Ga", 0.1667, 0.3333, 0.4429], ["Ga", 0.3333, 0.6667, 0.4429], ["Ga", 0.3333, 0.1667, 0.4429], ["Ga", 0.5, 0.5, 0.4429], ["Ga", 0.6667, 0.8333, 0.4429], ["Ga", 0.5, 0.0, 0.4429], ["Ga", 0.6667, 0.3333, 0.4429], ["Ga", 0.8333, 0.6667, 0.4429], ["Ga", 0.8333, 0.1667, 0.4429], ["N", 0.1667, 0.6667, 0.4305], ["N", 0.3333, 1.0, 0.4305], ["N", 0.1667, 0.1667, 0.4305], ["N", 0.3333, 0.5, 0.4305], ["N", 0.5, 0.8333, 0.4305], ["N", 0.5, 0.3333, 0.4305], ["N", 0.6667, 0.6667, 0.4305], ["N", 0.8333, 1.0, 0.4305], ["N", 0.6667, 0.1667, 0.4305], ["N", 0.8333, 0.5, 0.4305], ["N", 0.0, 0.8333, 0.4305], ["N", 1.0, 0.3333, 0.4305], ["Ga", 0.1667, 0.6667, 0.3926], ["Ga", 0.3333, 1.0, 0.3926], ["Ga", 0.1667, 0.1667, 0.3926], ["Ga", 0.3333, 0.5, 0.3926], ["Ga", 0.5, 0.8333, 0.3926], ["Ga", 0.5, 0.3333, 0.3926], ["Ga", 0.6667, 0.6667, 0.3926], ["Ga", 0.8333, 1.0, 0.3926], ["Ga", 0.6667, 0.1667, 0.3926], ["Ga", 0.8333, 0.5, 0.3926], ["Ga", 0.0, 0.8333, 0.3926], ["Ga", 1.0, 0.3333, 0.3926], ["N", 0.0, 0.5, 0.3802], ["N", 0.1667, 0.8333, 0.3802], ["N", 0.0, 0.0, 0.3802], ["N", 0.1667, 0.3333, 0.3802], ["N", 0.3333, 0.6667, 0.3802], ["N", 0.3333, 0.1667, 0.3802], ["N", 0.5, 0.5, 0.3802], ["N", 0.6667, 0.8333, 0.3802], ["N", 0.5, 0.0, 0.3802], ["N", 0.6667, 0.3333, 0.3802], ["N", 0.8333, 0.6667, 0.3802], ["N", 0.8333, 0.1667, 0.3802], ["Ga", 0.0, 0.5, 0.3423], ["Ga", 0.1667, 0.8333, 0.3423], ["Ga", 0.0, 0.0, 0.3423], ["Ga", 0.1667, 0.3333, 0.3423], ["Ga", 0.3333, 0.6667, 0.3423], ["Ga", 0.3333, 0.1667, 0.3423], ["Ga", 0.5, 0.5, 0.3423], ["Ga", 0.6667, 0.8333, 0.3423], ["Ga", 0.5, 0.0, 0.3423], ["Ga", 0.6667, 0.3333, 0.3423], ["Ga", 0.8333, 0.6667, 0.3423], ["Ga", 0.8333, 0.1667, 0.3423], ["N", 0.1667, 0.6667, 0.3299], ["N", 0.3333, 1.0, 0.3299], ["N", 0.1667, 0.1667, 0.3299], ["N", 0.3333, 0.5, 0.3299], ["N", 0.5, 0.8333, 0.3299], ["N", 0.5, 0.3333, 0.3299], ["N", 0.6667, 0.6667, 0.3299], ["N", 0.8333, 1.0, 0.3299], ["N", 0.6667, 0.1667, 0.3299], ["N", 0.8333, 0.5, 0.3299], ["N", 0.0, 0.8333, 0.3299], ["N", 1.0, 0.3333, 0.3299], ["H", 0.3333, 1.0, 0.3101], ["H", 0.1667, 0.1667, 0.3101], ["H", 0.3333, 0.5, 0.3101], ["H", 0.5, 0.8333, 0.3101], ["H", 0.6667, 0.6667, 0.3101], ["H", 0.6667, 0.1667, 0.3101], ["H", 0.8333, 0.5, 0.3101], ["H", 0.0, 0.8333, 0.3101], ["H", 1.0, 0.3333, 0.3101], ["Ga", 0.9973, 0.4958, 0.0], ["Ga", 0.1611, 0.8326, 0.9993], ["Ga", 0.0036, 0.9978, 0.0003], ["Ga", 0.1658, 0.3329, 0.9995], ["Ga", 0.3319, 0.665, 0.001], ["Ga", 0.3381, 0.1696, 0.9994], ["Ga", 0.5048, 0.503, 0.9996], ["Ga", 0.6647, 0.8378, 0.0005], ["Ga", 0.4975, 0.9982, 0.0009], ["Ga", 0.6623, 0.3301, 0.9995], ["Ga", 0.8286, 0.6658, 0.9995], ["Ga", 0.836, 0.1683, 0.9996], ["N", 0.1644, 0.6661, 0.0113], ["N", 0.3304, 0.9982, 0.0118], ["N", 0.1697, 0.1677, 0.0116], ["N", 0.3348, 0.499, 0.0115], ["N", 0.4966, 0.8312, 0.0133], ["N", 0.5007, 0.3361, 0.0132], ["N", 0.6668, 0.6727, 0.0125], ["N", 0.8364, 0.0015, 0.0117], ["N", 0.6672, 0.1652, 0.0119], ["N", 0.8309, 0.4985, 0.0114], ["N", 0.9951, 0.8282, 0.0131], ["N", 0.0002, 0.333, 0.0138], ["Ga", 0.166, 0.6667, 0.0498], ["Ga", 0.3326, 0.9999, 0.0499], ["Ga", 0.1675, 0.1673, 0.0498], ["Ga", 0.3337, 0.4992, 0.0498], ["Ga", 0.4997, 0.8331, 0.0507], ["Ga", 0.5001, 0.3338, 0.0503], ["Ga", 0.6669, 0.6676, 0.0501], ["Ga", 0.8341, 0.0006, 0.0499], ["Ga", 0.6674, 0.167, 0.05], ["Ga", 0.8329, 0.4998, 0.0497], ["Ga", 0.999, 0.8322, 0.0504], ["Ga", 0.0, 0.3332, 0.0506], ["N", 0.0, 0.5, 0.0627], ["N", 0.1667, 0.8333, 0.0627], ["N", 0.0, 0.0, 0.0627], ["N", 0.1667, 0.3333, 0.0627], ["N", 0.3333, 0.6667, 0.0627], ["N", 0.3333, 0.1667, 0.0627], ["N", 0.5, 0.5, 0.0627], ["N", 0.6667, 0.8333, 0.0627], ["N", 0.5, 0.0, 0.0627], ["N", 0.6667, 0.3333, 0.0627], ["N", 0.8333, 0.6667, 0.0627], ["N", 0.8333, 0.1667, 0.0627], ["Ga", 0.0, 0.5, 0.1006], ["Ga", 0.1667, 0.8333, 0.1006], ["Ga", 0.0, 0.0, 0.1006], ["Ga", 0.1667, 0.3333, 0.1006], ["Ga", 0.3333, 0.6667, 0.1006], ["Ga", 0.3333, 0.1667, 0.1006], ["Ga", 0.5, 0.5, 0.1006], ["Ga", 0.6667, 0.8333, 0.1006], ["Ga", 0.5, 0.0, 0.1006], ["Ga", 0.6667, 0.3333, 0.1006], ["Ga", 0.8333, 0.6667, 0.1006], ["Ga", 0.8333, 0.1667, 0.1006], ["N", 0.1667, 0.6667, 0.113], ["N", 0.3333, 1.0, 0.113], ["N", 0.1667, 0.1667, 0.113], ["N", 0.3333, 0.5, 0.113], ["N", 0.5, 0.8333, 0.113], ["N", 0.5, 0.3333, 0.113], ["N", 0.6667, 0.6667, 0.113], ["N", 0.8333, 1.0, 0.113], ["N", 0.6667, 0.1667, 0.113], ["N", 0.8333, 0.5, 0.113], ["N", 0.0, 0.8333, 0.113], ["N", 1.0, 0.3333, 0.113], ["Ga", 0.1667, 0.6667, 0.1509], ["Ga", 0.3333, 1.0, 0.1509], ["Ga", 0.1667, 0.1667, 0.1509], ["Ga", 0.3333, 0.5, 0.1509], ["Ga", 0.5, 0.8333, 0.1509], ["Ga", 0.5, 0.3333, 0.1509], ["Ga", 0.6667, 0.6667, 0.1509], ["Ga", 0.8333, 1.0, 0.1509], ["Ga", 0.6667, 0.1667, 0.1509], ["Ga", 0.8333, 0.5, 0.1509], ["Ga", 0.0, 0.8333, 0.1509], ["Ga", 1.0, 0.3333, 0.1509], ["N", 0.0, 0.5, 0.1633], ["N", 0.1667, 0.8333, 0.1633], ["N", 0.0, 0.0, 0.1633], ["N", 0.1667, 0.3333, 0.1633], ["N", 0.3333, 0.6667, 0.1633], ["N", 0.3333, 0.1667, 0.1633], ["N", 0.5, 0.5, 0.1633], ["N", 0.6667, 0.8333, 0.1633], ["N", 0.5, 0.0, 0.1633], ["N", 0.6667, 0.3333, 0.1633], ["N", 0.8333, 0.6667, 0.1633], ["N", 0.8333, 0.1667, 0.1633], ["Ga", 0.0, 0.5, 0.2012], ["Ga", 0.1667, 0.8333, 0.2012], ["Ga", 0.0, 0.0, 0.2012], ["Ga", 0.1667, 0.3333, 0.2012], ["Ga", 0.3333, 0.6667, 0.2012], ["Ga", 0.3333, 0.1667, 0.2012], ["Ga", 0.5, 0.5, 0.2012], ["Ga", 0.6667, 0.8333, 0.2012], ["Ga", 0.5, 0.0, 0.2012], ["Ga", 0.6667, 0.3333, 0.2012], ["Ga", 0.8333, 0.6667, 0.2012], ["Ga", 0.8333, 0.1667, 0.2012], ["N", 0.1667, 0.6667, 0.2136], ["N", 0.3333, 1.0, 0.2136], ["N", 0.1667, 0.1667, 0.2136], ["N", 0.3333, 0.5, 0.2136], ["N", 0.5, 0.8333, 0.2136], ["N", 0.5, 0.3333, 0.2136], ["N", 0.6667, 0.6667, 0.2136], ["N", 0.8333, 1.0, 0.2136], ["N", 0.6667, 0.1667, 0.2136], ["N", 0.8333, 0.5, 0.2136], ["N", 0.0, 0.8333, 0.2136], ["N", 1.0, 0.3333, 0.2136], ["H", 0.3333, 1.0, 0.2334], ["H", 0.1667, 0.1667, 0.2334], ["H", 0.3333, 0.5, 0.2334], ["H", 0.5, 0.8333, 0.2334], ["H", 0.6667, 0.6667, 0.2334], ["H", 0.6667, 0.1667, 0.2334], ["H", 0.8333, 0.5, 0.2334], ["H", 0.0, 0.8333, 0.2334], ["H", 1.0, 0.3333, 0.2334], ["O", 0.3461, 0.353, 0.6586], ["B", 0.0416, 0.299, 0.8997], ["Ba", 0.9903, 0.6855, 0.6194], ["O", 0.2994, 0.5287, 0.7557], ["O", 0.8799, 0.2006, 0.9641], ["Ba", 0.5856, 0.5812, 0.8496], ["O", 0.0552, 0.5162, 0.58], ["B", 0.9499, 0.705, 0.8548], ["O", 0.138, 0.1367, 0.6424], ["O", 0.0227, 0.9783, 0.9654], ["O", 0.312, 0.8666, 0.8322], ["O", 0.4956, 0.2944, 0.9271], ["O", 0.2118, 0.7302, 0.6625], ["O", 0.6597, 0.7227, 0.7758], ["O", 0.0587, 0.8975, 0.9258], ["O", 0.0974, 0.8908, 0.7723], ["Ba", 0.559, 0.1106, 0.6597], ["B", 0.0012, 0.3314, 0.9632], ["O", 0.4421, 0.6168, 0.6959], ["B", 0.6716, 0.0822, 0.5892], ["O", 0.6719, 0.3762, 0.5787], ["B", 0.2637, 0.2083, 0.6633], ["B", 0.2664, 0.4181, 0.6615], ["O", 0.6758, 0.0665, 0.6163], ["Ba", 0.8951, 0.2266, 0.7542], ["O", 0.8902, 0.7341, 0.8369], ["O", 0.3084, 0.6349, 0.5788], ["B", 0.9576, 0.4654, 0.6702], ["O", 0.2629, 0.2073, 0.7918], ["B", 0.2099, 0.0697, 0.636], ["O", 0.3182, 0.1179, 0.6539], ["O", 0.2876, 0.1145, 0.5794], ["O", 0.625, 0.0532, 0.7781], ["O", 0.5646, 0.9149, 0.9264], ["B", 0.6718, 0.4799, 0.6513], ["B", 0.596, 0.9439, 0.7256], ["O", 0.8024, 0.6267, 0.5794], ["O", 0.5034, 0.1528, 0.7094], ["B", 0.3619, 0.4643, 0.7496], ["O", 0.7767, 0.0522, 0.6551], ["O", 0.8163, 0.9555, 0.6171], ["O", 0.9739, 0.4874, 0.694], ["B", 0.7669, 0.9156, 0.8579], ["O", 0.2209, 0.0186, 0.8499], ["O", 0.7902, 0.9559, 0.8348], ["O", 0.6552, 0.8759, 0.9648], ["B", 0.1459, 0.8105, 0.7683], ["O", 0.4261, 0.3993, 0.7443], ["O", 0.0946, 0.5668, 0.8145], ["B", 0.5684, 0.6725, 0.7024], ["O", 0.2012, 0.1743, 0.689], ["O", 0.7986, 0.6473, 0.9635], ["Ba", 0.411, 0.7449, 0.7954], ["O", 0.1766, 0.3764, 0.6838], ["B", 0.0728, 0.9025, 0.952], ["O", 0.6924, 0.8456, 0.579], ["B", 0.3296, 0.7663, 0.6529], ["O", 0.6692, 0.538, 0.9261], ["O", 0.1296, 0.3411, 0.9648], ["B", 0.2884, 0.662, 0.9428], ["O", 0.1258, 0.8261, 0.9641], ["B", 0.0943, 0.8408, 0.6871], ["Ba", 0.889, 0.9702, 0.688], ["B", 0.5009, 0.2665, 0.9536], ["O", 0.5506, 0.5064, 0.5785], ["O", 0.3432, 0.6687, 0.9647], ["O", 0.3721, 0.1843, 0.9644], ["B", 0.6146, 0.2367, 0.721], ["Ba", 0.2696, 0.1126, 0.7374], ["O", 0.629, 0.3159, 0.9645], ["B", 0.2704, 0.9446, 0.8414], ["O", 0.0232, 0.4021, 0.8988], ["O", 0.7433, 0.8658, 0.8805], ["O", 0.5424, 0.52, 0.9646], ["O", 0.4221, 0.6459, 0.8367], ["B", 0.1534, 0.2625, 0.6989], ["O", 0.7018, 0.5876, 0.6379], ["B", 0.3815, 0.3017, 0.7992], ["Ba", 0.23, 0.6436, 0.714], ["Ba", 0.8591, 0.972, 0.9279], ["O", 0.161, 0.8621, 0.7081], ["O", 0.8023, 0.1558, 0.5782], ["O", 0.416, 0.9833, 0.8996], ["Ba", 0.4954, 0.6337, 0.6166], ["O", 0.2565, 0.4941, 0.6425], ["Ba", 0.969, 0.6092, 0.9259], ["B", 0.5569, 0.1147, 0.7744], ["O", 0.5025, 0.9784, 0.9654], ["B", 0.1801, 0.5148, 0.5799], ["O", 0.8583, 0.9656, 0.7666], ["O", 0.1857, 0.9742, 0.6171], ["B", 0.674, 0.5007, 0.5802], ["O", 0.7153, 0.0362, 0.7173], ["O", 0.1739, 0.3855, 0.5787], ["O", 0.6963, 0.7322, 0.7085], ["B", 0.4856, 0.9504, 0.9135], ["O", 0.0051, 0.6738, 0.8729], ["O", 0.4768, 0.8521, 0.7329], ["B", 0.7516, 0.0182, 0.6301], ["O", 0.9053, 0.4682, 0.7804], ["O", 0.9914, 0.4536, 0.9645], ["B", 0.0577, 0.3003, 0.8233], ["B", 0.5572, 0.4216, 0.9135], ["O", 0.0792, 0.2208, 0.7208], ["O", 0.7223, 0.3196, 0.7336], ["B", 0.7561, 0.8449, 0.7704], ["B", 0.2165, 0.987, 0.5903], ["O", 0.2005, 0.7372, 0.7636], ["Ba", 0.2168, 0.6053, 0.8624], ["O", 0.2449, 0.6674, 0.9208], ["O", 0.5111, 0.4225, 0.8899], ["O", 0.0155, 0.8283, 0.6683], ["Ba", 0.018, 0.2778, 0.6198], ["O", 0.0052, 0.2491, 0.8014], ["O", 0.1103, 0.3363, 0.8454], ["O", 0.1649, 0.858, 0.579], ["O", 0.5445, 0.0281, 0.5783], ["O", 0.0571, 0.193, 0.9018], ["B", 0.001, 0.5185, 0.7975], ["B", 0.8196, 0.9282, 0.5904], ["Ba", 0.2683, 0.1225, 0.9014], ["Ba", 0.6795, 0.4854, 0.7655], ["O", 0.4915, 0.179, 0.7698], ["O", 0.6476, 0.3734, 0.6639], ["O", 0.5003, 0.4005, 0.8061], ["O", 0.9486, 0.9821, 0.5795], ["B", 0.6675, 0.5659, 0.9527], ["B", 0.5715, 0.9211, 0.9549], ["O", 0.9413, 0.4447, 0.6458], ["Ba", 0.0234, 0.0037, 0.8119], ["O", 0.4533, 0.821, 0.6446]]}, "definitions": "The barrier for holes is the channel's valence edge less the insulator's, and that for electrons is the insulator's conduction edge less the channel's. By our own rule, the glass's valence edge passes over one filled level for every 20 anions, which in oxides usually puts it 0.2 to 0.7 eV under the highest, and with nitrogen can put it further. Its conduction edge passes over up to as many empty levels that are spread over fewer than ten atoms.", "run_times": ["r²SCAN and HSE06 on the channel's crystal (4 atoms): 11 s on 16 vCPUs (Intel Xeon).", "melt, quench and vibrations of the glass with PET-MAD, 6 runs (115 atoms): 1,109 to 2,921 s each on 4 vCPUs (AMD EPYC, Intel Xeon).", "r²SCAN relaxation of the glass in the DFT code, 6 runs (115 atoms): 642 to 1,102 s each on 16 vCPUs (AMD EPYC, Intel Xeon).", "levels of the glass in the DFT code, once with HSE06 and twice with dielectric-dependent PBE0, 6 runs (115 atoms): 275 to 688 s each on 16 vCPUs (AMD EPYC, Intel Xeon).", "melt and quench of the insulator on the channel with PET-MAD, 10 runs (299 atoms): 815 to 1,498 s each on 16 vCPUs (AMD EPYC, Intel Xeon).", "r²SCAN relaxation of the stack in the DFT code, 10 runs (389 atoms): 506 to 1,029 s each on 16 vCPUs (AMD EPYC, Intel Xeon)."]}